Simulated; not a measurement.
{"formula": "Ni2CrV3(PO4)6", "space_group": "P1", "property": "magnetic ground state among collinear orders", "method": {"name": "r²SCAN+U (U = 2.4 eV on Ni, 1 eV on Cr and 1 eV on V)", "program": "dft", "known_error": "On oxides and halides with a U in our tests, it told rightly whether a magnet has a net moment or is an antiferromagnet in 158 of 184, missed measured ordered moments by 0.3 μB on average, and gave an order to 10 of 11 that really have none. Its competing phases and elements may have used one too. Put on one zero, their energies agreed within 0.13 meV per atom in nine of ten, but about one magnetic run in fifty ended in another state."}, "notes": ["The moments are spins alone, and a site's is that within a sphere whose radius is about 0.4 of its atom's shortest bond.", "A label such as Ni2 counts that element's sites, in the structure's order.", "In our tests on oxides, the gap in r²SCAN with a U missed measured ones by 0.5 eV on average, and was about as often too wide as too narrow.", "With a U, an order of the d orbitals can distort a crystal far more than it really does."], "caution": "Some of these results are doubtful; see the notes after them.", "values": {"magnetic_order": "ferromagnetic", "kind_of_order_is_decided_in_this_method": false, "net_moment_μB_per_formula_unit": 11.0, "magnetisation_T": 0.3, "site_moments_μB": {"Ni2": 1.77, "Ni1": 1.76, "Cr": 2.38, "V2": 0.89, "V1": 1.45, "V3": 0.84}, "list_of_orders": [{"order": "spins opposed in all of the Cr–Ni1 pairs at 2.83 Å, none of the Ni1–V1 pairs at 2.84 Å, all of the Cr–V3 pairs at 4.40 Å and all at 5.44 Å", "energy_meV_per_magnetic_atom": -0.5}, {"order": "spins opposed in all of the Cr–Ni1 pairs at 2.83 Å, all of the Ni1–V1 pairs at 2.84 Å, none of the Cr–V3 pairs at 4.40 Å and none at 5.44 Å", "energy_meV_per_magnetic_atom": -0.3}, {"order": "spins opposed in none of the Cr–Ni1 pairs at 2.83 Å, all of the Ni1–V1 pairs at 2.84 Å, all of the Cr–V3 pairs at 4.40 Å and all at 5.44 Å", "energy_meV_per_magnetic_atom": -0.2}, {"order": "parallel spins", "energy_meV_per_magnetic_atom": 0}, {"order": "Cr and V opposed to Ni (spins opposed in all of the Cr–Ni1 pairs at 2.83 Å, all of the Ni1–V1 pairs at 2.84 Å, none of the Cr–V3 pairs at 4.40 Å and none at 5.44 Å)", "energy_meV_per_magnetic_atom": 1.4}]}, "structure": {"cell": {"a": 8.337, "b": 8.346, "c": 8.366, "alpha": 61.11, "beta": 61.24, "gamma": 61.25}, "sites": [["Ni", "1a", 0, 0, 0], ["Ni", "1a", 0.4992, 0.4996, 0.5007], ["Cr", "1a", 0.8599, 0.86, 0.8608], ["V", "1a", 0.142, 0.1385, 0.14], ["V", "1a", 0.3558, 0.3566, 0.3583], ["V", "1a", 0.6422, 0.6427, 0.6442], ["P", "1a", 0.0429, 0.7493, 0.4603], ["P", "1a", 0.2488, 0.5432, 0.9567], ["P", "1a", 0.4584, 0.0423, 0.749], ["P", "1a", 0.544, 0.9554, 0.2498], ["P", "1a", 0.749, 0.4586, 0.044], ["P", "1a", 0.9552, 0.2496, 0.5451], ["O", "1a", 0.0077, 0.8123, 0.6178], ["O", "1a", 0.0522, 0.9086, 0.261], ["O", "1a", 0.0907, 0.7424, 0.9456], ["O", "1a", 0.1168, 0.3206, 0.5005], ["O", "1a", 0.185, 0.3849, 0.9916], ["O", "1a", 0.2432, 0.5872, 0.4393], ["O", "1a", 0.2595, 0.051, 0.9061], ["O", "1a", 0.3197, 0.4973, 0.1174], ["O", "1a", 0.3868, 0.9919, 0.1836], ["O", "1a", 0.4123, 0.5609, 0.7577], ["O", "1a", 0.4393, 0.2426, 0.5862], ["O", "1a", 0.4978, 0.1163, 0.3205], ["O", "1a", 0.5042, 0.8827, 0.6755], ["O", "1a", 0.5604, 0.7562, 0.4135], ["O", "1a", 0.5861, 0.4383, 0.2436], ["O", "1a", 0.6165, 0.0065, 0.8123], ["O", "1a", 0.6763, 0.5041, 0.8843], ["O", "1a", 0.7427, 0.945, 0.0914], ["O", "1a", 0.7555, 0.4131, 0.5641], ["O", "1a", 0.8121, 0.6165, 0.0091], ["O", "1a", 0.8835, 0.6764, 0.5044], ["O", "1a", 0.9079, 0.2596, 0.053], ["O", "1a", 0.9445, 0.0913, 0.7442], ["O", "1a", 0.9925, 0.1873, 0.3868]], "relaxed_in": "r²SCAN+U (U = 2.4 eV on Ni, 1 eV on Cr and 1 eV on V)", "starting_structure": "a calculated one from the Materials Project"}, "ground_state": {"method": "r²SCAN+U", "program": "dft", "energy_above_hull_meV_per_atom": 17}, "notes_on_the_results": {"notes": ["By their coarse meshes of k-points, the list's energies can be several meV off.", "The crystal's structure is within 0.1 Å of space group R3.", "The crystal's relaxation began in space group R3 with 36 atoms in the primitive cell, and didn't keep that symmetry.", "The magnetic order is undecided, since the lowest states are too close to rank with confidence. One of them has a net moment of 5.0 μB per formula unit, and the values are for another.", "This is the lowest state found from 49 collinear starts. The list's distances and energies, per Ni or Cr or V atom, are from rougher runs with fewer k-points, on the structure relaxed from parallel spins. The differences below zero are too small for those runs to tell, and weren't followed up. In the rougher runs, an opposed order at +3.2 meV per Ni or Cr or V atom has a gap in r²SCAN+U that is 0.07 eV wider than parallel spins'. The list leaves out further states, from +0.1 up.", "The electrons with a U may settle in several states, and this is the lowest that a search found in this cell. The orbitals with a U have less symmetry than the starting structure, and the atoms were free to follow. A run that starts from free atoms' orbitals, with high parallel spins, ends instead in a metal. That lies 3 meV per atom above the lowest state that a search of the orbitals finds, with both on a starting guess that a learned potential had relaxed and DFT hadn't."]}}